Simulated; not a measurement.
{"formula": "Sc6Zn2CN", "space_group": "Fm-3m", "property": "optical response and colour of a metal", "method": {"name": "r²SCAN", "program": "dft", "known_error": "In our tests on 21 metals, its reflectance near 633 nm missed the measured one by 4 percentage points in the median, but by 19 to 28 in copper, TiN and AuAl₂, and in an earlier test by 38 in VN."}, "notes": ["The spectrum is that of independent particles, without local fields or spin–orbit coupling. The free electrons' damping isn't calculated, but taken as 0.1 eV. The transitions between bands are smeared by 0.1 eV, and their lifetimes, which would smooth peaks and dips, are left out.", "A reflectance is a flat surface's at normal incidence, and the colour is that of its mirror reflection in daylight. They and ε are means over polarisations. The film is free-standing and has that mean ε, and the sunlight is AM1.5G. The sphere is far smaller than the wavelength, and a value for a range is a mean over photon energy.", "These are the figures of the magnetic order that is given, and can change much with that order. The plasma energy and colour can be far off if the moments are false.", "The lowest plasmon is taken as the first energy at which ε₁ rises through zero with an ε₂ under 2, or under 5 if that zero is sharp. The strongest peak of energy loss can lie far higher. Over 8 eV ε₁ often grazes zero, so the plasmon can be many eV wide, and another zero could have counted. Its energy hasn't been tested against measurement."], "caution": "The crystal's structure or ground state is in some doubt; see the notes after the results.", "structure": {"cell": {"a": 8.882}, "sites": [["Sc", "24e", 0.2506, 0, 0], ["Zn", "8c", 0.25, 0.25, 0.25], ["C", "4a", 0, 0, 0], ["N", "4b", 0.5, 0.5, 0.5]], "relaxed_in": "r²SCAN", "starting_structure": "a calculated one from the Alexandria database"}, "values": {"unscreened_plasma_energy_of_free_electrons_eV": 1.78, "lowest_plasmon_eV": 13.71, "interband_onset_eV": null, "reflectance_percent": {"450 nm": 53, "550 nm": 50, "633 nm": 47, "650 nm": 45}, "permittivity_at_633_nm": {"ε1": 18, "ε2": 16}, "interband_ε2": {"0.5 eV": 18, "0.75 eV": 15, "1 eV": 14, "1.25 eV": 13, "1.5 eV": 11, "2 eV": 19, "3 eV": 9.9, "5 eV": 10}, "colour_CIELAB": {"L*": 76, "a*": -2, "b*": -2, "C*": 3}, "sunlight_absorbed_by_an_opaque_piece_percent": 56, "daylight_through_a_10_nm_film_percent": 21, "absorption_of_a_small_sphere_in_water_um2_per_um3": {"400 to 700 nm": 14, "700 to 1350 nm": 4.9}, "mean_interband_ε2_from_800_to_2500_nm": 14}, "ground_state": {"method": "r²SCAN", "program": "dft", "energy_above_hull_meV_per_atom": 13, "magnetic_order": "ferromagnetic", "kind_of_order_is_decided_in_this_method": false}, "notes_on_the_results": {"notes": ["The mean ε₁ first rises through zero at 0.39 eV, but with an ε₂ of 25 that is too damped to count as a plasmon. The lowest zero that is sharp, or has little loss, is the plasmon at 13.71 eV.", "Up to 8 eV, the mean ε₂ of the transitions between bands has local peaks of 21 at 2.4 eV and 12 at 5.2 eV. It is already over 1 at 0.3 eV, the lowest energy that is looked at, so no onset is given. A clear window, in which it stays under 1 just above the plasmon, is looked for only where the plasmon lies under 5 eV.", "Between 0.5 and 5 eV, a small sphere of it in water absorbs with its most prominent peak at 3.88 eV, where its cross-section for each volume is 54 μm² per μm³ and ε is −1.0 + 6.7i. The sphere's plasmon needs ε₁ near −3.5 and a small ε₂.", "The remaining notes are on the crystal's structure and ground state.", "The magnetic order is undecided, since the lowest states are too close to rank with confidence. DFT often gives a metal weak moments that the real one lacks, so this one's may not be real."]}, "run_times": {"this_property": ["r²SCAN single point with independent-particle optics (10 atoms, 8×8×8 k-mesh, 134 bands, k·p interpolation between the k-points, spin-polarised): 76 s on 4 vCPUs (AMD EPYC)."]}}